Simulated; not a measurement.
{"formula": "Pb5(PO4)3I", "space_group": "P6_3/m", "property": "orbital make-up of the electronic states", "method": {"name": "r²SCAN, with Löwdin's projections of the states", "program": "our DFT code", "known_error": "In our tests on 61 crystals, our DFT code and VASP agreed within 0.05 eV on a centre and 1 point on a share nine times in ten, but another choice of orbitals often changes a share by 10 to 60% of itself, and typically moves a centre by 0.1 eV, or by 0.3 for an early metal's d and 0.7 for a metal's p."}, "notes": ["Our DFT code projects the states on free atoms' orbitals, made orthogonal by Löwdin's method, and our own script averages over energy, so counts and shares are approximate.", "A shell's centre is the mean energy of the middle 80% of its filled states, over all its element's atoms, and its marks are the means around their 10% and 90% points. Its count includes its share of the bonds, so a formally empty shell has one too.", "What a shell has below the lowest energy that is counted, as in the 2s bands of N, O and F, is left out, so its count can be short.", "Energies are from the valence-band top, and states are counted down to −12 eV, or −17 for Pb 6s. A shell may have gaps between its marks, so its centre is a mean and needn't be a level. Weight in a distant band can pull a mark far out, and the centre too.", "The shares of the highest filled and the lowest empty state are means over any states that are degenerate with them. Those within 0.3 eV can differ, since a flatter band nearby can outweigh that state.", "The rest of the states lies in shells that aren't named, such as most elements' outer s, or in no orbital, as between the atoms.", "These states are calculated without spin–orbit coupling, which would split I 5p and Pb 6p.", "The remaining notes are on the crystal's structure and ground state.", "The gap in r²SCAN is typically 20 to 30% too narrow, by our tests.", "With spin–orbit coupling a gap in r²SCAN is usually too narrow, so it needn't be nearer the real one than the gap without."], "caution": "The crystal's structure or ground state is in some doubt; see the notes after the results.", "structure": {"cell": {"a": 10.301, "c": 7.357}, "sites": [["Pb", "4f", "1/3", "2/3", 0.0069], ["Pb", "6h", 0.2766, 0.0157, 0.25], ["P", "6h", 0.4186, 0.3746, 0.25], ["O", "6h", 0.1236, 0.6345, 0.25], ["O", "6h", 0.5411, 0.1367, 0.25], ["O", "12i", 0.0967, 0.3692, 0.5801], ["I", "2b", 0, 0, 0]], "relaxed_in": "r²SCAN", "starting_structure": "a calculated one from the Materials Project"}, "values": {"filled_shells": {"Pb 6s": {"electrons_per_atom": 1.9, "centre_eV": -6.2, "lower_mark_eV": -8.7, "upper_mark_eV": -1.6}, "Pb 6p": {"electrons_per_atom": 0.9, "centre_eV": -4.22, "lower_mark_eV": -7.4, "upper_mark_eV": -1.9}, "P 3p": {"electrons_per_atom": 1.0, "centre_eV": -5.88, "lower_mark_eV": -7.0, "upper_mark_eV": -4.0}, "O 2p": {"electrons_per_atom": 5.0, "centre_eV": -3.72, "lower_mark_eV": -7.2, "upper_mark_eV": -1.6}, "I 5p": {"electrons_per_atom": 5.2, "centre_eV": -1.67, "lower_mark_eV": -4.4, "upper_mark_eV": -0.6}}, "shares_within_0.3_eV_of_the_valence_band_top_percent": {"I 5p": 91, "O 2p": 4, "Pb 6p": 3, "Pb 6s": 1, "the rest": 1}, "shares_within_0.3_eV_of_the_conduction_band_bottom_percent": {"Pb 6p": 78, "O 2p": 5, "P 3p": 2, "Pb 6s": 1, "I 5p": 1, "the rest": 14}, "shares_of_the_highest_filled_state_percent": {"I 5p": 93, "O 2p": 4, "Pb 6p": 2, "the rest": 1}, "shares_of_the_lowest_empty_state_percent": {"Pb 6p": 79, "O 2p": 4, "P 3p": 2, "the rest": 16}}, "ground_state": {"method": "r²SCAN", "program": "our DFT code", "energy_above_hull_meV_per_atom": 19, "magnetic_order": "none"}, "notes_on_the_results": {"notes": ["The remaining notes are on the crystal's structure and ground state.", "The ground state's band edges weren't searched for again with spin–orbit coupling, so its gap with that may be too wide."]}, "run_times": {"this_property": ["Our DFT code, r²SCAN single point with density of states (42 atoms, 36 k-points, 392-point k-mesh for the density of states): 76 s on 16 vCPUs (AMD EPYC)."]}}